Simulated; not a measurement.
{"formula": "Sr2InIrO6", "space_group": "P2_1/c", "property": "magnetic ground state among collinear orders", "method": {"name": "r²SCAN", "program": "dft", "known_error": "On insulators without a U in our tests, it told rightly whether a magnet has a net moment or is an antiferromagnet in 124 of 135, missed measured ordered moments by 0.4 μB on average, and gave an order to 9 of 22 that really have none. Its competing phases and elements may have used any of our builds. Put on one zero, their energies agreed within 0.13 meV per atom in nine of ten, but about one magnetic run in fifty ended in another state."}, "notes": ["The moments are spins alone, and a site's is that within a sphere whose radius is about 0.4 of its atom's shortest bond. That holds only a third to three quarters of a 4d or 5d ion's spin.", "A label such as O1 counts that element's sites, in the structure's order.", "The values with spin–orbit coupling rest on a further run, with no atom moved and the spins started along c. All the others leave it out.", "The magnetic orders were compared without spin–orbit coupling, which is strong on Ir, and can change which is lowest."], "caution": "Some of these results are doubtful; see the notes after them.", "values": {"magnetic_order": "antiferromagnetic", "kind_of_order_is_decided_in_this_method": true, "net_moment_μB_per_formula_unit": 0.0, "site_moments_μB": {"Ir": [0.82, -0.82], "O1": [0.06, -0.06], "O2": [0.18, -0.18], "O3": [0.05, -0.05]}, "with_spin_orbit": {"sizes_of_spin_moments_μB": {"Ir": 0.71, "O": {"from": 0.05, "to": 0.16}}}, "without_it_on_the_same_k_points": {"sizes_of_spin_moments_μB": {"Ir": 0.82, "O": {"from": 0.05, "to": 0.18}}}, "list_of_orders": [{"order": "the ground state's order (spins opposed in 2/3 of the Ir–Ir pairs at 5.68 Å and 2/3 at 5.73 Å)", "energy_meV_per_magnetic_atom": -7.9}, {"order": "spins opposed in all of the Ir–Ir pairs at 5.68 Å and none at 5.73 Å", "energy_meV_per_magnetic_atom": -7.3}, {"order": "spins opposed in 2/3 of the Ir–Ir pairs at 5.68 Å and 1/3 at 5.73 Å", "energy_meV_per_magnetic_atom": -5.2}, {"order": "spins opposed in 1/3 of the Ir–Ir pairs at 5.68 Å and 2/3 at 5.73 Å", "energy_meV_per_magnetic_atom": -5.0}, {"order": "parallel spins", "energy_meV_per_magnetic_atom": 0}]}, "structure": {"cell": {"a": 5.687, "b": 5.718, "c": 9.832, "beta": 124.75}, "sites": [["Sr", "4e", 0.2568, 0.033, 0.751], ["In", "2a", 0, 0, 0], ["Ir", "2d", 0.5, 0, 0.5], ["O", "4e", 0.1863, 0.0202, 0.2589], ["O", "4e", 0.2673, 0.702, 0.0343], ["O", "4e", 0.3369, 0.2233, 0.0429]], "relaxed_in": "r²SCAN", "starting_structure": "a calculated one from the Alexandria database"}, "ground_state": {"method": "r²SCAN", "program": "dft", "energy_above_hull_meV_per_atom": 4}, "notes_on_the_results": {"notes": ["By their coarse meshes of k-points, the list's energies can be several meV off.", "Spins are opposed in 2/3 of the Ir–Ir pairs at 5.69 Å and in 2/3 at 5.72 Å. The spins form alternating (1 1 −1) layers, 4.0 Å apart.", "This is the lowest state found from nine collinear starts. The list's distances and energies, per Ir, are from rougher runs with fewer k-points, on the structure relaxed from parallel spins. With the two compared states relaxed and with the full k-points, this state lies 8.5 meV per Ir below parallel spins. The list leaves out further states, from +1.0 up.", "The ground state's band edges weren't searched for again with spin–orbit coupling, so its gap with that may be too wide.", "Without a U, the gap in r²SCAN of a compound with moments on an open d shell can be several times too narrow.", "By the formula's charges, its Ir has four 5d electrons, and in an octahedron spin–orbit coupling usually leaves such an ion with no moment (J = 0). So the real crystal may well have no moments on Ir, and no order of them. In our tests K₂OsBr₆ and Ba₂YIrO₆ kept their moments even with the coupling, though both are really non-magnetic (Warzanowski et al., doi:10.1103/PhysRevB.108.125120, 2023; and Hammerath et al., arXiv:1707.06027, 2017)."]}}